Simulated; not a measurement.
{"formula": "Ti4CrAu3", "space_group": "P4/mmm", "property": "magnetocrystalline anisotropy and orbital moments", "method": {"name": "r²SCAN with spin–orbit coupling, in the projected form, by second variation, summed by tetrahedra", "program": "dft", "known_error": "On 20 ferromagnetic metals in our tests, given their measured structures and orders, it had the measured easy direction for 16 and the anisotropy constant within a factor of two for 10, but another order can reverse its sign. r²SCAN has no unique form for spins that can tilt. On 60 random magnets with small cells, in the DFT code but with smearing, older PAW data and coarser k-meshes, the spin–orbit part in its multicollinear form, which we trust less, differed from the projected form's by a median of 21%, and had the other sign for 6. In the projected form, second variation came within 10% of self-consistent runs for 56 of the 58 of those that had both."}, "notes": ["The anisotropy is for 0 K, and includes the dipolar energy. We haven't tested the orbital moments against measurements.", "The remaining notes are on the crystal's structure and ground state.", "r²SCAN puts the magnetic metals Cr, Fe and Co too low in energy beside many of their compounds, so one that has been made can seem unstable, most of all where that element is among its competing phases.", "r²SCAN can give a metal moments that are too large, or that the real one lacks, and can choose the wrong order."], "caution": "The crystal's structure or ground state is in some doubt; see the notes after the results.", "structure": {"cell": {"a": 3.025, "c": 14.266}, "sites": [["Ti", "2g", 0, 0, 0.1054], ["Ti", "2g", 0, 0, 0.3678], ["Cr", "1c", 0.5, 0.5, 0], ["Au", "1d", 0.5, 0.5, 0.5], ["Au", "2h", 0.5, 0.5, 0.2312]], "relaxed_in": "r²SCAN", "starting_structure": "a calculated one from the Alexandria database"}, "values": {"anisotropy_constant_MJ_per_m3": 0.16, "anisotropy_energy_meV_per_magnetic_atom": 0.044, "easy_axis": "c", "direction_is_clear_of_the_k_point_error": true, "orbital_moments_μB": {"spins along c": {"Ti1": 0.003, "Ti2": 0.012, "Cr": -0.008, "Au2": 0.003}, "spins along a": {"Ti1": -0.002, "Ti2": 0.011, "Cr": -0.006, "Au2": -0.001}}}, "ground_state": {"method": "r²SCAN", "program": "dft", "energy_above_hull_meV_per_atom": 67, "magnetic_order": "antiferromagnetic", "kind_of_order_is_decided_in_this_method": false}, "notes_on_the_results": {"notes": ["In the calculated order, spins are parallel out to 3.02 Å, and opposed in all of the Ti2–Ti2 pairs at 3.77 Å and in none of the Cr–Cr pairs at 4.28 Å. That leaves out the Ti atoms with smaller moments. An element's sites are numbered as they come in the structure. The real crystal's pattern can be another.", "Spin–orbit coupling is added to the collinear state by second variation. In r²SCAN the spin moments within atomic spheres are Ti1 ±0.46, Ti2 ±0.83, Cr ±1.65, Au2 ±0.03 μB. The magnetic atoms are taken to be those of Ti2 and Cr.", "The easy axis is c. Spins at right angles to it, along a, cost 0.044 meV per magnetic atom more, so K = 0.161 MJ/m³, to within about 0.071 from the k-points and how they are summed.", "In meV per magnetic atom, the energy along a less that along c is made of +0.0385 from spin–orbit coupling in second variation with smearing, +0.0223 from removing the smearing and −0.0171 from the dipolar fields between the atoms (without a sample's shape). Half the change in each element's spin–orbit energy is Ti −0.0037, Cr −0.0012, Au +0.0026. That splits what two elements cause together equally between them, and would add up to the first part if second order were exact. Here the shares add up to −0.0024, which is far from it, so they are at best a rough guide to which element causes the anisotropy.", "Orbital moments are means over a site's atoms, projected on orthogonalised (Löwdin) atomic orbitals, in second variation, and positive where parallel to the atom's spin.", "The dipolar part is summed over the spin density of the run without spin–orbit coupling. It leaves out each atom's field on itself, taking an atom to be all the points that lie nearest to it.", "In its projected form, r²SCAN sees the spin density only along the direction that is being tested, so a tilt of the spins away from that direction has no exchange field.", "By the DFT code's own check, second variation's spin–orbit part may be off even in sign, through terms of higher order in the coupling or too coarse a k-mesh.", "The finest k-mesh has 4,374 points. The directions' energies are summed on it by tetrahedra, which have no smearing but converge more slowly with the k-mesh. The density, the spin and orbital moments and the elements' shares have a Gaussian smearing of 0.1 eV. The PAW data and the cutoff, of 528 eV, are the defaults of the DFT code.", "The remaining notes are on the crystal's structure and ground state.", "The magnetic order is undecided, since the lowest states are too close to rank with confidence."]}, "run_times": {"this_property": ["r²SCAN single point (16 atoms, 162 k-points, spin-polarised): 27 s on 8 vCPUs (Intel Xeon).", "NumPy and SciPy, dipolar sum over the spin density: 7 s on 8 vCPUs (Intel Xeon).", "r²SCAN single point with force-theorem magnetic anisotropy, continued from the converged state, 3 runs (16 atoms, 162 k-points, spin-polarised): from 56 s to 6.0 min (4,374-point k-mesh for the non-self-consistent bands) on 8 vCPUs (Intel Xeon), summing to 10 min.", "Together these used 88 vCPU-minutes."]}}